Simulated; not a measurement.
{"formula": "Sr4Nb2O9", "space_group": "P1", "property": "orbital make-up of the electronic states", "method": {"name": "r²SCAN, with Löwdin's projections of the states", "program": "our DFT code", "known_error": "In our tests on 61 crystals, our DFT code and VASP agreed within 0.05 eV on a centre and 1 point on a share nine times in ten, but another choice of orbitals often changes a share by 10 to 60% of itself, and typically moves a centre by 0.1 eV, or by 0.3 for an early metal's d and 0.7 for a metal's p."}, "notes": ["Our DFT code projects the states on free atoms' orbitals, made orthogonal by Löwdin's method, and our own script averages over energy, so counts and shares are approximate.", "A shell's centre is the mean energy of the middle 80% of its filled states, over all its element's atoms, and its marks are the means around their 10% and 90% points. Its count includes its share of the bonds, so a formally empty shell has one too.", "What a shell has below the lowest energy that is counted, as in the 2s bands of N, O and F, is left out, so its count can be short.", "Energies are from the valence-band top, and states are counted down to −12 eV. A shell may have gaps between its marks, so its centre is a mean and needn't be a level. Weight in a distant band can pull a mark far out, and the centre too.", "The shares of the highest filled and the lowest empty state are means over any states that are degenerate with them. Those within 0.3 eV can differ, since a flatter band nearby can outweigh that state.", "The rest of the states lies in shells that aren't named, such as most elements' outer s, or in no orbital, as between the atoms. Most metals' empty p shells aren't projected on, so their neighbours' counts and shares take in part of that weight.", "The empty d shell of Sr is projected on for the shares, and not for the counts.", "The d shell of Sr is wide enough to take in part of the neighbours' states, so its weight in the filled states can be too high.", "The remaining notes are on the crystal's structure and ground state.", "The gap in r²SCAN is typically 20 to 30% too narrow, by our tests."], "caution": "The crystal's structure or ground state is in some doubt; see the notes after the results.", "structure": {"cell": {"a": 5.833, "b": 5.82, "c": 14.698, "alpha": 89.24, "beta": 88.17, "gamma": 59.99}, "sites": [["Sr", "1a", 0, 0, 0], ["Sr", "1a", -0.0026, -0.0077, 0.7401], ["Sr", "1a", 0.3098, 0.3381, 0.3152], ["Sr", "1a", 0.3277, 0.327, 0.8259], ["Sr", "1a", 0.6143, 0.6957, 0.4152], ["Sr", "1a", 0.6274, 0.6641, 0.1566], ["Sr", "1a", 0.6444, 0.6934, 0.6544], ["Sr", "1a", 0.9227, 0.0426, 0.4934], ["Nb", "1a", 0.3142, 0.3306, 0.0753], ["Nb", "1a", 0.2934, 0.3478, 0.5795], ["Nb", "1a", 0.6746, 0.6579, 0.9129], ["Nb", "1a", 0.9595, 0.0029, 0.242], ["O", "1a", -0.0444, 0.4827, 0.0257], ["O", "1a", -0.0262, 0.6017, 0.5139], ["O", "1a", 0.1798, 0.6573, 0.1544], ["O", "1a", 0.1062, 0.561, 0.6908], ["O", "1a", 0.1881, 0.1486, 0.172], ["O", "1a", 0.183, 0.0841, 0.6084], ["O", "1a", 0.2042, 0.8321, 0.3335], ["O", "1a", 0.4235, 0.7991, 0.8219], ["O", "1a", 0.4478, 0.1344, 0.4617], ["O", "1a", 0.4353, 0.4959, -0.0177], ["O", "1a", 0.4486, -0.0107, 0.0032], ["O", "1a", 0.5107, 0.4988, 0.5396], ["O", "1a", 0.5915, 0.138, 0.6695], ["O", "1a", 0.6663, 0.1804, 0.1331], ["O", "1a", 0.8889, 0.3195, 0.8617], ["O", "1a", 0.739, 0.8681, 0.2793], ["O", "1a", 0.8759, 0.8077, 0.8755], ["O", "1a", 0.7629, 0.3327, 0.3022]], "relaxed_in": "r²SCAN", "starting_structure": "a calculated one from the Materials Project"}, "values": {"filled_shells": {"Nb 4d": {"electrons_per_atom": 2.6, "centre_eV": -3.95, "lower_mark_eV": -5.2, "upper_mark_eV": -2.8}, "O 2p": {"electrons_per_atom": 5.1, "centre_eV": -2.41, "lower_mark_eV": -4.4, "upper_mark_eV": -0.7}}, "shares_within_0.3_eV_of_the_valence_band_top_percent": {"O 2p": 92, "Sr 4d": 5, "the rest": 3}, "shares_within_0.3_eV_of_the_conduction_band_bottom_percent": {"Nb 4d": 74, "O 2p": 17, "Sr 4d": 5, "the rest": 4}, "shares_of_the_highest_filled_state_percent": {"O 2p": 92, "Sr 4d": 5, "Nb 4d": 1, "the rest": 2}, "shares_of_the_lowest_empty_state_percent": {"Nb 4d": 75, "O 2p": 14, "Sr 4d": 4, "the rest": 7}}, "ground_state": {"method": "r²SCAN", "program": "our DFT code", "energy_above_hull_meV_per_atom": 37, "magnetic_order": "none"}, "notes_on_the_results": {"notes": ["The remaining notes are on the crystal's structure and ground state.", "The crystal's relaxation moved far from the starting structure.", "Started from a learned potential's guess instead, DFT relaxes the crystal into another form, with space group P-1 and 14.47 Å³ per atom, which is 8 meV per atom lower.", "The crystal lies 37 meV per atom above another structure of this formula, one from the Materials Project in space group P6_3/m."]}, "run_times": {"this_property": ["Our DFT code, r²SCAN single point with density of states, 2 runs (30 atoms, 75 k-points, 484-point k-mesh for the density of states): 4.0 to 5.1 min each on 16 vCPUs (AMD EPYC).", "Of these, the runs added for the analysis of the shells (methods run: r²SCAN) used 64 vCPU-minutes.", "Of these, the runs added for the analysis of the band edges (methods run: r²SCAN) used 82 vCPU-minutes.", "A calculation may also rest on runs that weren't added for it."]}}